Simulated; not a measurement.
{"film": "amorphous In–Zn oxide (In:Zn = 1:3)", "defect": "one Cl in place of an O", "series": "Cl atoms in place of O in amorphous In–Zn oxide (In:Zn = 1:3), from site to site", "method": "Plane-wave PAW DFT in our DFT code, at the one k-point (¼, ¼, ¼) and at the film's own fixed lattice. r²SCAN found the structures, with the middle of a smooth cutoff at 330 eV in the searches and then at 540 eV. HSE06, DD-PBE0 and HISS are single points at those structures, at 510 eV. DD-PBE0 has 1/ε∞ = 0.252 of exact exchange, by the film's calculated ε∞, and HISS is a double range-separated hybrid. An even number of electrons was relaxed without spin, and then tested for a lower magnetic state in r²SCAN, but not in the hybrids. \"HSE06, relaxed\" is no single point, but has each structure converged again in HSE06. At each charge DFT relaxed starting structures about the site. Where a first round of those gave a form of the wanted sort, with an even number of electrons, a learned potential proposed more. The lowest form of that sort was taken, which needn't be the lowest in the cell. Where hops were searched, it then settled, step by step, into any lower minimum that it reaches with its charge kept, either over less than 0.2 eV or, if that minimum is no hop away, by a way no higher than its lowest hop. The film wasn't annealed about it. At +1 it's the ion Cl⁻ at the chosen O's site, or within 2.5 Å of it. At −1, r²SCAN searched for a form that traps two further electrons on metals, of which one lies within 4.2 Å of that site or of the ion. Where there is none, or the level (+1/−1) lies over the conduction edge, it's a shallow donor as far as this search shows, and any such trap is at most metastable. Its starts had the ion at or beside its site, so that form and level are for an ion that has had no time to diffuse away. Parting into a neutral vacancy and a distant ion is often lower, and is estimated apart, where both were calculated. That adds the vacancy's formation energy to that of the added ion that is its cell's lowest in r²SCAN, with no interaction or barrier. Charge 0 wasn't searched, since all three traps of one electron that we tested gave it to the band in a larger cell. A formation energy has the Fermi level at the same method's conduction edge, counts Cl from ½Cl₂ and O from ½O₂ at rest, and has Kumagai and Oba's correction for a charge's images. A level (q/q′) is the Fermi level at which those charges' lowest forms tie. Unless they say otherwise, levels are counted from the same method's conduction edge in the perfect cell, with its atoms at rest, so a positive one is in the band. The valence edge is that cell's highest filled level, and a level under it means that the holes would rather be in the band. Two charges' forms may lie at different places, and what is calculated from both then includes the energy of that move. The edges are from a 2×2×2 mesh through Γ. Electrons that spread over more than a quarter of the atoms are the band's, and give no value. Atoms' charges and spins, lengths and harmonic wavenumbers are r²SCAN's, the last with all but the defect's own atoms held. A free energy adds the ideal gases, those atoms' modes and an O₂'s spin states, less the chosen O's three modes for each O of the film that those atoms include or replace, and no other change in the film's vibrations or edges. To see whether the glass itself had relaxed, each of r²SCAN's forms was undone and relaxed, which can miss a gain. A form one hop away wasn't, and may include one. It's the end of a hop that was recorded, and others may end lower. In, Ga and Zn count as bonded to O, F or N within 2.65, 2.35 and 2.5 Å, and to Cl within 0.35 more. Two anions are bonded within 2.1 Å, or 2.3 with Cl. A metal's count of O leaves out an added O₂. Its bond to O is broken or made if it passes that length by 0.15 Å on both sides. Coordinates are in Å from the middle of the defect's anions, or from the O that has most of a lone hole, as are a form's distances to the chosen site and to other forms. The film's change leaves out any atom that is added or taken out, with its bonds.", "film's_making": "The film is modelled by 7 cubic, periodic and stoichiometric cells of 153 atoms, with no surface and no hydrogen of their own. A learned potential cooled each from a melt, at 30 K/ps from 1,900 to 700 K, at no pressure. Most compositions were cooled more slowly, but those like this one then tend to crystallise. 3 more of this film's cells were dropped for beginning to crystallise. r²SCAN relaxed the cells to zero pressure, though a cube keeps a shear stress of about 1 GPa, and aged them: it put a vacancy (neutral, and +2) or a proton at each O, or a hydride beside each metal atom, relaxed, undid that and relaxed again, and kept any form that was over 0.04 eV lower with no O–O or metal–metal bond. A wider search can still find lower ones. A sputtered or ALD film isn't made so, and its structure may differ.", "known_errors": "At 30 sites of ten such defects in three compositions, r²SCAN's search was repeated with up to twice the starts and other random shakes. Of their 55 forms, 51 kept their energy within 0.05 eV. The other four differed by 0.3 to 0.5 eV (20 to 35% of r²SCAN's mean gap), two each way, so a search can miss a lower form. The two that fell were among the five traps beside F or Cl, so the level (+1/−1) may well be too high, there by 0.15 eV. In cells four times as large, relaxed again in r²SCAN at the lower cutoff and with no new search, 55 formation energies moved by 0.13 eV, and 39 levels by 0.12 (root mean squares; both about 9% of that gap). Those of charged added O, of two holes and of two trapped electrons moved by up to 0.5. At the same structures, 16 r²SCAN levels differed in VASP by 0.04 eV, and 47 formation energies by 0.08 (root mean squares; 3 and 6% of that gap). At 15 sites this defect's formation energy at +1 was higher there, by 0.13 eV (9%) on average, for a reason that we haven't traced. From each method's conduction edge, 27 two-electron levels of added O, and of N, F or Cl in an O's place, lay on average 0.60 eV higher in r²SCAN than in the RPA with G₀W₀'s edge, and 0.42 higher in HSE06 (20 and 14% of G₀W₀'s gap). DD-PBE0's and HISS's differed from the RPA's by 2 and 4% of it (root mean squares).", "lab_check": "No energy or level of this defect in an amorphous film was compared with a measurement, so those and their trends with composition are unchecked. In crystals, the enthalpies of making ZnCl₂, GaCl₃ and InCl₃ from their metals' oxides and Cl₂, with O₂ given off, were compared with measured ones, at 298 K and with r²SCAN's harmonic modes. HSE06's were 0.06 eV off for each Cl (a root mean square; 25% of these small enthalpies), within our bar of 0.2 eV, r²SCAN's 28%, DD-PBE0's 24% and HISS's 9%. HSE06's changes between metals were off by 12% of the measured changes, within our bar of 50%. None has dispersion, which would lower these open crystals, so errors may cancel there. HSE06's gap of amorphous InGaZnO₄ is 21% under measured ones, and DD-PBE0's and HISS's are 8 to 9% over.", "cell": {"atoms": "In18 Zn54 O81", "side_Å": 12.35, "film's_density_g/cm³": 6.03}, "site": "cell 1, site 129 (In3Zn), an O that was chosen at random, apart from its cell's others", "that_O_in_the_perfect_film": {"its_metals_(and_how_many_O_each_has)": "Zn at 2.02 Å (4 O), In at 2.11 Å (5 O), In at 2.11 Å (6 O), In at 2.45 Å (6 O)", "Bader_charge_e": -1.28, "electron's_potential_energy_over_the_mean_at_O_eV": 0.07, "atoms_within_3.5_Å_of_it_xyz": "O 0.00 0.00 0.00; Zn -1.01 0.02 1.75; In 0.05 -0.61 -2.02; In 2.05 0.01 0.50; In -1.47 1.87 -0.57; O -0.71 2.10 1.37; O -1.93 0.30 -1.98; O 2.17 -0.96 -1.58; O -1.22 -2.60 -0.10; Zn -2.59 -1.17 -0.61; O 2.33 2.02 -0.37; O -2.85 -0.40 1.19; Zn 1.21 2.68 1.12; O 2.11 -2.06 1.48; O -0.09 2.70 -1.91; O 2.00 1.27 2.37; O -0.04 -0.64 3.31"}, "cell's_gap_eV": {"r²SCAN": 0.95, "HSE06": 2.07, "DD-PBE0": 2.78, "HISS": 2.97, "HSE06, relaxed": 2.12}, "calculated_static_permittivity_in_the_correction": 13.3, "charges": [{"charge": "+1", "starting_structures": "25", "it_is": "a chloride ion", "its_anions": [{"atom": "Cl", "its_metals_(and_how_many_O_each_has)": "In at 2.50 Å (5 O), Zn at 2.67 Å (4 O), In at 2.72 Å (4 O), Zn at 2.77 Å (4 O)", "Bader_charge_e": -0.67}], "from_the_chosen_site_Å": 1.35, "film's_change": {"furthest_move": "O by 1.32 Å", "move_over_0.5_Å": "6 O, 7 Zn and 1 In", "bonds_broken": "3 In–O and 7 Zn–O", "bonds_made": "2 In–O and 8 Zn–O"}, "atoms_within_3.5_Å_xyz": "Cl 0.00 0.00 0.00; In 2.33 0.90 0.07; Zn -1.56 1.38 1.66; In 0.51 0.66 -2.59; Zn -2.42 -0.03 -1.34; O -1.88 -1.88 -1.00; O -0.18 -2.31 1.75; O 2.69 -1.11 0.93; In 1.44 -2.69 0.32; Zn -1.98 -2.23 0.83; O 2.43 -0.02 -1.93; O 1.41 2.59 -0.98; O -1.43 1.38 -2.40; O -3.02 0.68 0.47; O -0.50 0.54 3.12; O -0.88 3.00 0.75; Zn -0.48 -2.41 -2.17", "its_own_atoms'_wavenumbers_cm⁻¹": [288, 205, 158], "formation_energy_eV": {"r²SCAN": 1.39, "HSE06": 1.68, "DD-PBE0": 1.99, "HISS": 2.13, "HSE06, relaxed": 1.7}, "of_which_the_images'_correction_in_r²SCAN_eV": 0.07, "to_add_for_a_free_energy_eV": {"against": "1 bar of Cl₂ and 0.2 bar of O₂"}}, {"charge": "−1", "starting_structures": "42, of which 42 shared their charge with a band, or had no bond to hold it", "no_form": "r²SCAN found none here, and the hybrids weren't tried."}], "levels_from_the_conduction_edge_eV": "None was found: in r²SCAN no form kept further electrons at the defect, so there it's probably a shallow donor.", "formation_energy_of_this_site's_bare_vacancy,_before_any_settling_elsewhere,_by_charge_eV": {"+2": {"r²SCAN": 2.19, "HSE06": 2.37, "DD-PBE0": 3.01, "HISS": 3.47, "HSE06, relaxed": 2.41}, "0": {"r²SCAN": 3.46, "HSE06": 3.29, "DD-PBE0": 3.34, "HISS": 3.92, "HSE06, relaxed": 3.28}}, "energy_of_filling_it_from_½Cl₂,_with_electrons_at_the_conduction_edge_eV": {"from charge 0 to +1": {"r²SCAN": -2.08, "HSE06": -1.61, "DD-PBE0": -1.35, "HISS": -1.79, "HSE06, relaxed": -1.58}, "from charge +2 to +1": {"r²SCAN": -0.8, "HSE06": -0.69, "DD-PBE0": -1.02, "HISS": -1.34, "HSE06, relaxed": -0.71}}, "if_it_parts_into_that_vacancy_and_a_distant_ion": {"added_ions_compared_in_this_cell": 1, "formation_energy_of_the_lowest_at_−1_eV": {"r²SCAN": -0.31, "HSE06": -0.17, "DD-PBE0": -0.51, "HISS": -0.85, "HSE06, relaxed": -0.21}, "its_sum_with_the_neutral_vacancy's_eV": {"r²SCAN": 3.15, "HSE06": 3.12, "DD-PBE0": 2.82, "HISS": 3.07, "HSE06, relaxed": 3.07}, "level_(+1/−1)_with_that_sum,_from_the_conduction_edge_eV": {"r²SCAN": 0.88, "HSE06": 0.72, "DD-PBE0": 0.42, "HISS": 0.47, "HSE06, relaxed": 0.69}, "note": "The bare vacancy is shallow in r²SCAN, so the band may take its electrons."}, "notes": ["At charge +1, this is the form into which it settled while its hops were searched, 0.08 eV under the first search's lowest in r²SCAN. "], "note_on_the_runs": "A run of rough relaxations has up to four, with the time of all and the steps of the longest.", "run_times": ["rough r²SCAN relaxations of a search, in our DFT code, 26 runs (153 atoms): 90 to 1,337 s each on 4 vCPUs (AMD EPYC, Intel Xeon).", "relaxations with a learned potential, and not DFT (153 atoms): 6 s on one shared H100.", "r²SCAN relaxation and single point, in our DFT code, 4 runs (153 atoms): 161 to 382 s each on 8 vCPUs (AMD EPYC, Intel Xeon).", "single points in HSE06, DD-PBE0, HISS, with the search for lower states, in our DFT code, 2 runs (153 atoms): 37 to 51 s each on one H100.", "HSE06 relaxation and single point, in our DFT code, 2 runs (153 atoms): 19 to 23 s each on one H100.", "r²SCAN force constants by finite differences, in our DFT code, 3 runs (153 atoms): 166 to 453 s each on 8 vCPUs (AMD EPYC, Intel Xeon).", "the molecule Cl₂ in each method, with its modes, in our DFT code (2 atoms): 154 s on 8 vCPUs (AMD EPYC).", "the molecule O₂ in each method, in our DFT code (2 atoms): 72 s on one H200.", "rough r²SCAN relaxations of a search, in our DFT code (153 atoms): 41 s on 8 vCPUs (AMD EPYC).", "r²SCAN relaxation and single point, in our DFT code (153 atoms): 15 s on one H200.", "single points in HSE06, DD-PBE0, HISS, with the search for lower states, in our DFT code (153 atoms): 46 s on one H200.", "HSE06 relaxation and single point, in our DFT code (153 atoms): 18 s on one H200.", "single points in r²SCAN, HSE06, DD-PBE0, HISS, with the search for lower states, in our DFT code (153 atoms): 107 s on one H200.", "single points in HSE06, with the search for lower states, in our DFT code (153 atoms): 33 s on one H200."]}